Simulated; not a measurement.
{"defect": "a vacancy of O", "place": "7.1 Å into the amorphous HfSiO₄ from interface 1, the upper (001) face of Si under HfSiO₄", "stack": "HfSiO₄ on Si(001)", "series": ["the O vacancy in a stack of HfSiO₄ on Si(001), by its depth at interface 1, the upper (001) face of Si under HfSiO₄"], "model": "The clean cell has 234 atoms and is 10.9 × 10.9 Å in the plane. It repeats 17 Å of Si and 16 Å of amorphous HfSiO₄, with no vacuum. The cell is a periodic stack of 17 Å of Si(001), at its own r²SCAN lattice in the plane, and 16 Å of amorphous HfSiO₄, of about 5.5 g/cm³. The channel's two faces have 24 Si–O and 4 Si–H bonds, and 2 Si–Si between their own atoms. The film has just enough oxygen to close every shell. The learned potentials NEP89 and PET-MAD melted the film and cooled it over about 160 ps, with restraints that kept the faces' chosen bonds, the layers and a small dipole, and kept it from crystallising. It was chosen from several such quenches for a clean gap and a weak field in the channel, in r²SCAN. r²SCAN made and undid 24 defects in it, to let it settle, and relaxed its atoms and its period. A real interface has many local structures, and this is only one model.", "method": "Plane-wave PAW DFT in our DFT code, with waves that fade out about a cutoff of 510 eV and end at 561, the one k-point (¼, ¼, ¼) and 0.01 eV of Gaussian smearing. The meta-GGA r²SCAN and the screened hybrid HSE06 each relaxed all the atoms, at a fixed lattice. The learned potential PET-MAD, which knows no charge, relaxed 42 starts near this site and proposed 12 forms. Rough neutral single points, and then the relaxed states' orbitals, suggested which charges could be stable with the Fermi level between about -1.6 and 2.7 eV on HSE06's scale below. No charge past ±4 was tried, nor past ±2 in a cell that differs from the clean one only by an O atom or an added H. r²SCAN relaxed the likeliest forms, and some that were built by rule, with the charge +2, +1 or 0. In each charge that it held, it also relaxed any new form among the lowest two that another learned potential found from those forms and 32 or more distortions. That search had two rounds, whose starts and forms are counted together, repeats included. The second had more and other distortions, and handed up to twice as many forms to r²SCAN. HSE06 relaxed the lowest of them and further starts, with the charge +2, +1 or 0. Each charge's lowest state was then solved again, in every functional, with a free spin and a search for lower electronic states. A charge counts only if it stays at the defect. Its periodic images are removed by this study's own solution of Komsa and Pasquarello's model, with a Gaussian charge and a fitted dipole between layers of calculated permittivity, lined up at the far atoms. As a check, HSE06 relaxed each state again in a cell of twice the area, without that search. A layer's band edges are calculated apart, in the same functional on a k-mesh, and lined up by the potential at its inner atoms. They are the bulk material's, and lack a thin layer's confinement, though a monolayer's are those of the lone sheet. A crystal's have r²SCAN's shift from spin–orbit coupling, which nothing else has, and a glass's lie in the tails of its bands. No energy has vibrations or temperature.", "known_errors": "Against 10 measured levels of dangling bonds at Si and SiC under SiO₂, HSE06 was 0.58 eV off on average (28% of the gap). That failed our check, as it did no better between like cases than predicting no change. On Si its +1/0 levels were on average 0.31 eV too low (28%), and its 0/−1 levels 0.13 eV too high (12%). On SiC those of a C adatom over a second-layer C, which may not be the measured centre, were 2.01 eV too high (62%). Against 46 measured levels of main-group defects in bulk crystals, placed in the middle of such stacks' channels, HSE06 gave a value for 43, and was 0.13 eV off on average (7% of the gap). That missed our marks, but beat predicting no change between like cases. Against 24 measured levels of transition metals placed likewise, HSE06 was 0.18 eV off on average (13% of the gap). That passed our check. Against 9 measured levels in insulators, which are less surely assigned, HSE06 gave a value for 7, and was 0.54 eV off on average (8% of the insulator's calculated gap), mostly too low. That missed our marks, but beat predicting no change between like cases. Against 36 measured valence offsets at insulators, HSE06 was 0.73 eV off on average (36% of their size), mostly too low. That missed our marks, but beat predicting no change between like cases. HSE06's isotropic hyperfine couplings were a median of 22% from 9 measured ones. That missed our marks, but beat predicting no change between like cases. A 4×4 k-mesh moved r²SCAN's formation energies of seven defects by up to 0.03 eV (about 1%) in a stack on Si that is 12 Å wide, and a Si vacancy's by 0.18 eV (about 5%) in one of 11 Å. The search for forms had one round unless the method says two, and it can miss a lower one, above all in a glass. After one round, a harder search put some charge over 0.1 eV lower in r²SCAN in 18 of 70 random defects, by 0.55 eV on average (19% of those formation energies) and up to 1.3. After two, a third round did so in 8 of 50 others, by 0.47 eV on average (23% of those formation energies) and up to 1.0. A state with fewer than two unpaired electrons had our DFT code's light search for lower electronic states, and its standard one lowered none of 180 such states. In 139 defects, VASP's r²SCAN levels on the same structures differed by 0.02 eV on average (0.8% of the first layer's HSE06 gap).", "notes": ["In r²SCAN charge +2 lies 0.71 eV lower, by its relaxation alone, once the defect has moved to a site nearby, which isn't counted here.", "A cell of twice the area moves HSE06's energy of charge +2 by +0.19 eV, so the values aren't converged to better than that.", "No vacancy was annealed. An ionic glass can close up around an ionised one, so charge +2 may reach lower forms, which would raise its levels. In two bulk cells of amorphous IGZO, anneals gained 0.5 to 0.9 eV, though much of that may have been the glass's own ageing.", "The defect may have further levels in its own layer's wider gap, since a charge whose orbital lies in the bands of Si can't be kept on it here.", "At a level outside the gap of Si, one of the two charges would in time give its carrier to those bands. It stays at the defect here, since this thin cell's gap is wider or its own atoms hold it."], "conventions": "Edges, levels and orbitals count from each functional's own valence edge of Si, where that layer comes nearest to the defect. A formation energy has the Fermi level there, and exchanges atoms with O₂ molecules. Atoms keep their numbers in the clean stack. The near atoms' places count from the defect's centre, with z across the layers. Each is at its periodic image nearest that, so a bond may cross the cell's edge. An IAO charge is an atom's charge in our DFT code's intrinsic atomic orbitals. A distortion includes any shift of whole layers against each other, which so small a cell can exaggerate.", "the_site_in_the_clean_stack_in_HSE06": {"atoms": [{"atom": "O206", "bonds_angstrom": ["Si 1.657", "Hf 2.134", "Hf 2.159"], "bond_angles_degrees": [98.2, 101.6, 142.1], "iao_charge": -0.84}], "distances_between_its_neighbours_angstrom": [2.97, 3.25, 3.59]}, "band_edges_eV": {"HSE06": {"Si": {"valence": 0.0, "conduction": 1.13}, "amorphous HfSiO₄": {"valence": -2.94, "conduction": 2.96}}, "HISS": {"Si": {"valence": 0.0, "conduction": 1.41}, "amorphous HfSiO₄": {"valence": -3.35, "conduction": 3.38}}, "TASK": {"Si": {"valence": 0.0, "conduction": 1.0}, "amorphous HfSiO₄": {"valence": -2.68, "conduction": 3.03}}, "r²SCAN": {"Si": {"valence": 0.0, "conduction": 0.76}, "amorphous HfSiO₄": {"valence": -2.4, "conduction": 2.35}}, "G₀W₀ from HSE06, in the bulk crystal, on HSE06's scale, with no like correction to the defect's levels": {"known_error": "G₀W₀'s edges aren't shown to be better than the hybrids'. It has no vertex terms or vibrations, its gap of Si is 1.41 eV, or 26% over the 1.12 measured at room temperature, and a start from r²SCAN made seven crystals' gaps 6 to 15% narrower.", "Si": {"valence": -0.55, "conduction": 0.86}}}, "lowest held charges as the Fermi level rises through the gap of Si": {"HSE06": ["+2", "0"], "HISS": ["+2", "0"], "TASK": ["+2", "0"], "r²SCAN": ["+2", "0"]}, "charge_transition_levels": [{"charges": "+2/+1", "eV": {"HSE06": 1.9, "HISS": 2.11, "TASK": 1.71, "r²SCAN": 1.56}, "against Si": {"over the conduction edge": ["HSE06", "HISS", "TASK", "r²SCAN"]}, "in_HSE06": {"both_charges_can_be_the_lowest": false, "mass_weighted_distortion_angstrom_root_u": 12.7, "note": "The two charges differ in their bonds, so the distortion and any relaxation energy include that rebonding, which may have a barrier.", "from the edges of Si, eV": {"over_valence": 1.9, "under_conduction": -0.77}, "from the edges of amorphous HfSiO₄, eV": {"over_valence": 4.83, "under_conduction": 1.06}, "eV in a cell of twice the area": 1.74}}, {"charges": "+2/0", "eV": {"HSE06": 1.02, "HISS": 1.25, "TASK": 0.83, "r²SCAN": 0.74}, "against Si": {"in the gap": ["HSE06", "HISS", "TASK", "r²SCAN"]}, "in_HSE06": {"both_charges_can_be_the_lowest": true, "mass_weighted_distortion_angstrom_root_u": 16.5, "note": "The two charges differ in their bonds, so the distortion and any relaxation energy include that rebonding, which may have a barrier.", "from the edges of Si, eV": {"over_valence": 1.02, "under_conduction": 0.1}, "from the edges of amorphous HfSiO₄, eV": {"over_valence": 3.96, "under_conduction": 1.94}, "eV in a cell of twice the area": 0.93}}, {"charges": "+1/0", "eV": {"HSE06": 0.15, "HISS": 0.38, "TASK": -0.04, "r²SCAN": -0.08}, "against Si": {"in the gap": ["HSE06", "HISS"], "under the valence edge": ["TASK", "r²SCAN"]}, "in_HSE06": {"both_charges_can_be_the_lowest": false, "mass_weighted_distortion_angstrom_root_u": 8.2, "note": "The two charges differ in their bonds, so the distortion and any relaxation energy include that rebonding, which may have a barrier.", "from the edges of Si, eV": {"over_valence": 0.15, "under_conduction": 0.97}, "from the edges of amorphous HfSiO₄, eV": {"over_valence": 3.09, "under_conduction": 2.81}, "eV in a cell of twice the area": 0.12}}], "U = E(q+1) + E(q−1) − 2E(q), in eV, by q": {"+1": {"HSE06": -1.74, "HISS": -1.73, "TASK": -1.74, "r²SCAN": -1.64}}, "charge_states": [{"charge": "+2", "formation_energy_eV": {"HSE06": 4.09, "HISS": 4.1, "r²SCAN": 4.85}, "in_HSE06": {"net_spin_moment_mu_B": 0, "atoms": [{"atom": "Si201", "bonds_angstrom": {"O212": 1.595, "O165": 1.615, "O142": 1.636, "O183": 1.744}, "bond_angles_degrees": [102.1, 103.6, 108.1, 108.8, 114.6, 118.5], "iao_charge": 1.76, "iao_charge_in_the_clean_stack": 1.74}, {"atom": "Hf155", "bonds_angstrom": {"O184": 1.913, "O197": 1.918, "O158": 2.01, "O168": 2.125, "O163": 2.228}, "iao_charge": 1.61, "iao_charge_in_the_clean_stack": 1.59}, {"atom": "Hf198", "bonds_angstrom": {"O143": 1.922, "O158": 1.979, "O142": 1.991, "O190": 2.14, "O186": 2.163}, "iao_charge": 1.64, "iao_charge_in_the_clean_stack": 1.66}, {"atom": "O142", "bonds_angstrom": {"Si201": 1.636, "Hf198": 1.991}, "bond_angles_degrees": [150.6], "iao_charge": -0.86, "iao_charge_in_the_clean_stack": -0.89}, {"atom": "Hf214", "bonds_angstrom": {"O154": 1.861, "O113": 1.918, "O223": 2.059, "O183": 2.148, "O227": 2.373}, "iao_charge": 1.6, "iao_charge_in_the_clean_stack": 1.6}, {"atom": "O171", "bonds_angstrom": {"Si162": 1.594, "Hf134": 2.053}, "bond_angles_degrees": [140.1], "iao_charge": -0.88, "iao_charge_in_the_clean_stack": -0.86}, {"atom": "Hf178", "bonds_angstrom": {"O110": 1.901, "O203": 1.925, "O111": 1.971, "O170": 2.093, "O192": 2.295}, "iao_charge": 1.63, "iao_charge_in_the_clean_stack": 1.65}], "distances_across_the_defect_angstrom": {"Hf155–Hf198": 3.4, "Si201–Hf198": 3.51, "Si201–Hf155": 4.37}, "new_bonds_angstrom": {"O183–Si201": 1.74}, "broken_bonds_angstrom": {"O142–Hf214": 3.81, "O171–Hf178": 3.37}, "largest_move_of_a_host_atom_angstrom": {"within 5 Å": 1.28, "beyond": 0.97}, "included_correction_for_periodic_images_eV": 0.09, "near_atoms_angstrom": {"O142": [0.43, 0.46, -0.99], "Si201": [-0.97, 0.99, -1.65], "Hf155": [0.06, -1.73, 1.6], "Hf198": [2.0, -0.76, -1.01], "O158": [1.82, -1.84, 0.64], "O163": [0.98, 0.08, 2.52], "O197": [-0.86, -2.58, 0.14], "O165": [-1.89, -0.3, -1.97], "O168": [-1.36, -0.4, 2.45], "O212": [-1.74, 2.2, -0.94], "O150": [-3.22, 0.22, 0.63], "O143": [1.45, -2.08, -2.28], "O183": [-0.48, 1.71, -3.16], "Si146": [-2.91, 0.04, 2.18], "Si156": [-2.19, -1.6, -2.99], "Si129": [2.23, -0.26, 3.46], "O186": [4.0, -1.06, -0.24], "O190": [3.44, -0.11, -2.45], "O184": [0.09, -3.02, 3.02], "O154": [-1.23, -0.84, -4.22], "Si162": [0.67, 2.98, -3.37], "Hf214": [0.03, 0.4, -4.78], "O223": [1.71, -0.78, -4.54], "O227": [1.7, 1.97, -4.17], "O170": [1.16, -3.59, -4.5], "O192": [3.38, -2.73, -4.06], "O171": [0.22, 4.24, -4.24], "Hf134": [-0.68, -4.81, -4.0], "O113": [-0.85, 1.17, -6.3], "Hf178": [2.83, -4.7, -5.09], "O203": [4.02, 5.24, -3.92], "O111": [4.21, -3.76, -6.14], "O110": [2.15, 5.03, -6.44]}}, "change of HSE06's formation energy in a cell of twice the area, eV": 0.19}, {"charge": "+1", "formation_energy_eV": {"HSE06": 5.99, "HISS": 6.22, "r²SCAN": 6.41}, "in_HSE06": {"net_spin_moment_mu_B": 1, "atoms": [{"atom": "Si201", "bonds_angstrom": {"O165": 1.611, "O212": 1.623, "O142": 1.65}, "bond_angles_degrees": [110.3, 111.8, 115.2], "iao_charge": 1.36, "iao_charge_in_the_clean_stack": 1.74}, {"atom": "Hf155", "bonds_angstrom": {"O197": 1.92, "O184": 1.934, "O158": 2.005, "O168": 2.16, "O163": 2.257}, "iao_charge": 1.52, "iao_charge_in_the_clean_stack": 1.59}, {"atom": "Hf198", "bonds_angstrom": {"O143": 1.911, "O158": 1.984, "O142": 1.988, "O190": 2.119, "O186": 2.181}, "iao_charge": 1.62, "iao_charge_in_the_clean_stack": 1.66}, {"atom": "O142", "bonds_angstrom": {"Si201": 1.65, "Hf198": 1.988}, "bond_angles_degrees": [135.4], "iao_charge": -0.84, "iao_charge_in_the_clean_stack": -0.89}, {"atom": "Hf214", "bonds_angstrom": {"O154": 1.891, "O113": 1.926, "O183": 2.01, "O223": 2.148, "O227": 2.426}, "iao_charge": 1.61, "iao_charge_in_the_clean_stack": 1.6}], "distances_across_the_defect_angstrom": {"Si201–Hf155": 3.35, "Si201–Hf198": 3.37, "Hf155–Hf198": 3.43}, "new_bonds_angstrom": {"Hf152–O212": 2.48}, "broken_bonds_angstrom": {"O142–Hf214": 3.38}, "largest_move_of_a_host_atom_angstrom": {"within 5 Å": 1.03, "beyond": 0.14}, "hirshfeld_spins": {"Si201": 0.47, "Hf155": 0.16, "O142": 0.11}, "hyperfine_couplings_MHz": [{"atom": "Si201", "isotope": "Si-29", "isotropic": -704.4, "principal_values": [-788.7, -662.8, -661.8]}, {"atom": "O142", "isotope": "O-17", "isotropic": -70.6, "principal_values": [-104.4, -54.4, -53.2]}, {"atom": "Hf155", "isotope": "Hf-177", "isotropic": 84.9, "principal_values": [76.3, 77.4, 101.2]}, {"atom": "O165", "isotope": "O-17", "isotropic": -59.1, "principal_values": [-73.6, -52.1, -51.6]}], "localised_orbitals": [{"eV": -0.88, "spin": "up", "filling": 1.0, "share_on_the_near_atoms": 0.91, "largest_shares": {"Si201": 0.42, "O142": 0.13, "Hf155": 0.09}}, {"eV": 1.89, "spin": "down", "filling": 0.0, "share_on_the_near_atoms": 0.42, "largest_shares": {"Si201": 0.17, "Hf155": 0.07, "O142": 0.05}}, {"eV": 1.91, "spin": "down", "filling": 0.0, "share_on_the_near_atoms": 0.47, "largest_shares": {"Si201": 0.19, "Hf155": 0.08, "O142": 0.06}}], "included_correction_for_periodic_images_eV": 0.03, "near_atoms_angstrom": {"O142": [0.48, 0.6, -1.23], "Si201": [-1.11, 0.58, -0.79], "Hf155": [-0.04, -1.59, 1.53], "Hf198": [2.0, -0.67, -1.07], "O158": [1.73, -1.71, 0.6], "O165": [-1.96, -0.46, -1.67], "O163": [0.93, 0.17, 2.56], "O212": [-1.84, 2.03, -0.79], "O197": [-0.98, -2.67, 0.24], "O168": [-1.44, -0.32, 2.59], "O150": [-3.26, 0.21, 0.7], "O143": [1.39, -1.98, -2.33], "Si146": [-2.99, 0.07, 2.27], "Si156": [-2.23, -1.52, -2.91], "Si129": [2.2, -0.21, 3.44], "O184": [0.06, -2.79, 3.04], "O186": [3.99, -1.03, -0.25], "O154": [-1.29, -0.57, -3.98], "O190": [3.49, -0.08, -2.46], "O183": [-0.55, 2.53, -3.73], "Hf214": [-0.07, 0.76, -4.56], "O223": [1.65, -0.52, -4.5], "O227": [1.85, 2.19, -4.16], "O113": [-0.79, 1.08, -6.31]}}, "change of HSE06's formation energy in a cell of twice the area, eV": 0.04}, {"charge": "0", "formation_energy_eV": {"HSE06": 6.14, "HISS": 6.6, "r²SCAN": 6.33}, "in_HSE06": {"net_spin_moment_mu_B": 0, "atoms": [{"atom": "Si201", "bonds_angstrom": {"O165": 1.655, "O212": 1.661, "O142": 1.702, "Hf155": 3.213}, "bond_angles_degrees": [93.8, 106.6, 106.7, 108.2, 110.4, 128.2], "iao_charge": 1.09, "iao_charge_in_the_clean_stack": 1.74}, {"atom": "Hf155", "bonds_angstrom": {"O197": 1.918, "O184": 1.983, "O158": 1.987, "O168": 2.172, "O163": 2.316, "Si201": 3.213}, "iao_charge": 1.48, "iao_charge_in_the_clean_stack": 1.59}, {"atom": "Hf198", "bonds_angstrom": {"O143": 1.901, "O158": 2.028, "O142": 2.108, "O190": 2.175, "O186": 2.219}, "iao_charge": 1.51, "iao_charge_in_the_clean_stack": 1.66}], "distances_across_the_defect_angstrom": {"Si201–Hf198": 2.9, "Si201–Hf155": 3.21, "Hf155–Hf198": 3.27}, "new_bonds_angstrom": {"Hf155–Si201": 3.21}, "largest_move_of_a_host_atom_angstrom": {"within 5 Å": 0.28, "beyond": 0.08}, "localised_orbitals": [{"eV": -0.99, "spin": "both", "filling": 1.0, "share_on_the_near_atoms": 0.87, "largest_shares": {"Si201": 0.36, "Hf155": 0.1, "O142": 0.1, "Hf198": 0.08}}], "included_correction_for_periodic_images_eV": 0.0, "near_atoms_angstrom": {"Si201": [-0.84, 0.53, -1.0], "Hf155": [-0.1, -1.49, 1.39], "Hf198": [1.83, -0.6, -1.1], "O142": [0.44, 0.62, -2.12], "O158": [1.7, -1.72, 0.58], "O165": [-1.97, -0.48, -1.65], "O212": [-1.54, 2.04, -0.89], "O163": [0.91, 0.24, 2.56], "O168": [-1.47, -0.24, 2.52], "O197": [-1.04, -2.74, 0.29], "O143": [1.42, -2.02, -2.3], "O150": [-3.35, 0.28, 0.7], "Si146": [-3.04, 0.11, 2.25], "Si156": [-2.27, -1.54, -2.88], "O186": [3.85, -0.99, -0.28], "O184": [0.05, -2.63, 3.0], "Si129": [2.18, -0.17, 3.42], "O190": [3.41, -0.06, -2.5]}}, "change of HSE06's formation energy in a cell of twice the area, eV": 0.0}], "agreement_of_the_functionals": {"formation_energies_of_one_sign": "3 of 3"}, "run_times": ["r²SCAN relaxation in our DFT code (234 atoms): 97 s on 16 vCPUs (AMD EPYC).", "search of the defect's forms with the learned potential PET-MAD, 2 runs (233 atoms): 517 to 534 s each on 16 vCPUs (AMD EPYC).", "r²SCAN single point with a search for lower states in our DFT code (234 atoms): 191 s on 16 vCPUs (AMD EPYC).", "r²SCAN rough single points on the proposed forms in our DFT code, 3 runs (233 atoms): 55 to 187 s each on 16 vCPUs (AMD EPYC, AMD EPYC 9755, Intel Xeon).", "r²SCAN relaxation in our DFT code, 12 runs (233 to 234 atoms): 12 to 22 s each on one H100.", "relaxations with a learned potential, and not DFT, 6 runs (233 atoms): 7 to 17 s each on one shared H100.", "r²SCAN single point with a search for lower states in our DFT code, 3 runs (233 atoms): 15 to 22 s each on one H100.", "HSE06 relaxation in our DFT code (234 atoms): 419 s on 16 vCPUs (AMD EPYC).", "HSE06 single point with a search for lower states in our DFT code (234 atoms): 46 s on one H200.", "HSE06 relaxation in our DFT code, 6 runs (233 to 467 atoms): 18 to 91 s each on one H100.", "HSE06 single point with a search for lower states in our DFT code, 3 runs (233 atoms): 49 to 55 s each on one H100.", "HISS single point with a search for lower states in our DFT code, 4 runs (233 to 234 atoms): 65 to 94 s each on one H100.", "TASK single point with a search for lower states in our DFT code, 3 runs (233 atoms): 15 to 24 s each on one H100.", "TASK single point with a search for lower states in our DFT code (234 atoms): 209 s on 16 vCPUs (AMD EPYC).", "HSE06 relaxation in our DFT code (468 atoms): 43 s on one H200."]}